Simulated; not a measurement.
{"formula": "BaSrGa4", "space_group": "P6/mmm", "property": "orbital make-up of the electronic states", "method": {"name": "r²SCAN, with Löwdin's projections of the states", "program": "our DFT code", "known_error": "In our tests on 61 crystals, our DFT code and VASP agreed within 0.05 eV on a centre and 1 point on a share nine times in ten, but another choice of orbitals often changes a share by 10 to 60% of itself, and typically moves a centre by 0.1 eV, or by 0.3 for an early metal's d and 0.7 for a metal's p."}, "notes": ["Our DFT code projects the states on free atoms' orbitals, made orthogonal by Löwdin's method, and our own script averages over energy, so counts and shares are approximate.", "A shell's centre is the mean energy of the middle 80% of its filled states, over all its element's atoms, and its marks are the means around their 10% and 90% points. Its count includes its share of the bonds, so a formally empty shell has one too.", "Energies are from the Fermi level, and states are counted down to −17 eV. A shell may have gaps between its marks, so its centre is a mean and needn't be a level. Weight in a distant band can pull a mark far out, and the centre too.", "Densities of states are of both spins, and are converged to about 5%, except beside narrow peaks and in dips. Those at the Fermi level are averaged over about 0.1 eV, so beside a steep edge they take in its tail.", "The rest of the states lies in shells that aren't named, such as most elements' outer s, or in no orbital, as between the atoms. Most metals' empty p shells aren't projected on, so their neighbours' counts and shares take in part of that weight.", "The empty d shells of Ba and Sr are projected on for the shares, and not for the counts.", "The d shells of Ba and Sr are wide enough to take in part of the neighbours' states, so their weight at the Fermi level can be too high.", "These states are calculated without spin–orbit coupling, which would split Ba 5p."], "values": {"filled_shells": {"Ba 5p": {"electrons_per_atom": 6.0, "centre_eV": -13.69, "lower_mark_eV": -13.9, "upper_mark_eV": -13.2}, "Ga 4s": {"electrons_per_atom": 1.1, "centre_eV": -6.32, "lower_mark_eV": -8.4, "upper_mark_eV": -2.8}, "Ga 4p": {"electrons_per_atom": 2.6, "centre_eV": -2.08, "lower_mark_eV": -6.6, "upper_mark_eV": -0.4}}, "states_at_the_fermi_level_per_eV_per_atom": 0.5, "mean_states_per_eV_per_atom_in_ranges_from_the_fermi_level": {"−1.5 to 0 eV": 0.65, "−0.3 to 0 eV": 0.53, "0 to 0.3 eV": 0.41, "0 to 1.5 eV": 0.37}, "shares_at_the_fermi_level_percent": {"Ga 4p": 62, "Ba 5d": 19, "Sr 4d": 15, "Ga 4s": 1, "the rest": 3}, "states_at_the_fermi_level_per_eV_per_atom_of_its_element": {"Ba 5d": 0.57, "Sr 4d": 0.43, "Ga 4s": 0.007, "Ga 4p": 0.46}}, "structure": {"cell": {"a": 4.357, "c": 9.943}, "sites": [["Ba", "1a", 0, 0, 0], ["Sr", "1b", 0, 0, 0.5], ["Ga", "4h", "1/3", "2/3", 0.26]], "relaxed_in": "r²SCAN", "starting_structure": "a calculated one from the Materials Project"}, "ground_state": {"method": "r²SCAN", "program": "our DFT code", "energy_above_hull_meV_per_atom": 2, "magnetic_order": "none"}, "notes_on_the_results": {"notes": ["Within 1.5 eV of the Fermi level the density of states, per eV and atom and averaged over about 0.1 eV, is highest (0.94) at −0.65 eV. It stays above half of that from −1.38 to +0.08 eV. Within 1.5 eV of the Fermi level it is lowest (0.30) at the upper end of that range."]}, "run_times": {"this_property": ["Our DFT code, r²SCAN single point with density of states, 2 runs (6 atoms, 400 k-points, 2,023-point k-mesh for the density of states): 26 to 27 s each on 4 vCPUs (AMD EPYC).", "Of these, the runs added for the analysis of the shells (methods run: r²SCAN) used 1.7 vCPU-minutes.", "Of these, the runs added for the analysis of the Fermi level (methods run: r²SCAN) used 1.8 vCPU-minutes.", "A calculation may also rest on runs that weren't added for it."]}}